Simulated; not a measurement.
{"material": "Lu₃Si₅ on GaN(0001)", "family": "contacts to nitride semiconductors", "design": {"semiconductor": "GaN", "face": "(0001)", "contact": "Lu3Si5"}, "name": "Lu₃Si₅ on GaN(0001)", "semiconductor": "GaN", "semiconductor_face": "(0001)", "contact": "Lu3Si5", "contact_structure": "AlB₂ type with ordered vacancies", "contact_space_group": "P-62m", "spin": "none, so any magnetic order is left out", "terminating_element": null, "segregated_element": null, "method": "Periodic cells of alternating semiconductor and contact, each with two interfaces and its own orientation of the contact, which takes the strain. The learned potential PET-MAD chose each cell's endings and arrangement. Our DFT code then relaxed all but the semiconductor's middle in r²SCAN (PAW, 480 eV). That build's own runs of the bulk crystals set its energies and levels against tables of the crystals' lattices, energies of formation and HSE06 band edges. A barrier joins r²SCAN's Fermi level to the bulk's HSE06 band edges through the electrostatic potential in that middle, with spin–orbit coupling in the valence edge. It is the named face's, and the interface energy is the mean of that face's and the opposite one's. The interface energy is against the bulk semiconductor and the strained contact, whose strain energy is the learned potential's, at the chemical potentials given, which are in the middle of any range that is left free, and against the pure element for any added atoms. That with no reservoir has each cell at the potentials that favour it least, of those that the two crystals allow. A relaxation has settled once its forces are under 0.12 eV/Å and the next step promises under 0.03 eV, or once they are under 0.35 eV/Å and two steps have gained under 0.03 eV.", "check_against_measurements": {"summary": "This method failed its comparison with measurements on such contacts. Against published electron barriers of 13 contacts on GaN and AlN, it was 1.16 eV off (root mean square), though studies of n-type and p-type layers differ by more than that among themselves. Within one study, the difference between two contacts was 1.00 eV off, which is worse than the 0.42 eV of predicting none. AlGaN₂, BN, most compounds and interface energies are unchecked. That comparison came before the search was made to favour stoichiometric faces, and a rerun of most of its cases was still worse than predicting none. The calculated gaps of GaN and AlN are 3.15 and 5.61 eV, against a measured 3.43 (Liu et al., MRS Proceedings) and 6.02 (Physical Review B 82, 075208, 2010). So these values are this method's, and aren't known to be a real contact's.", "properties": {}}, "notes": ["on this polar face the barrier is rough, as the potential's slope in the semiconductor's middle is followed in a straight line to the face", "the 4f electrons of Lu are held in the core, as for a trivalent atom", "every interface is clean and at 0 K; the search lets the outer 3 to 4 Å of each crystal mix, which for a reactive metal can take up most or all of the contact, as that may be only 11 Å thick", "the search is short and can miss the lowest arrangement, and the barriers have no image lowering or band bending", "the k-mesh is shifted to leave out the zone's centre, so states at a band's very edge aren't sampled; a negative barrier means that the Fermi level lies in the band, and its size is rough", "VASP supplied the band edges' small steps from the k-mesh to the true extrema, and the spin–orbit shift", "in choosing the cells, any more or less N than a stoichiometric face has was priced at whichever end of the semiconductor's range of chemical potentials favours it least", "the search could add or remove outer atoms, so the element that meets the contact needn't be the one that usually ends this face"], "caution": "Some of these results are doubtful; see the notes after them.", "electron_barrier_eV": 0.3, "hole_barrier_eV": 2.85, "hse06_band_gap_eV": 3.15, "interface_energy_J_per_m2": 0.32, "interface_energy_with_no_reservoir_J_per_m2": 1.88, "values_are": "means over the cells", "cells_without_a_result": 0, "barrier_standard_error_eV": 0.27, "barrier_standard_error_is": "from the 0.27 eV by which such a contact's cells usually scatter", "chemical_potentials_against_the_elements_eV": {"Ga": -0.65, "N": -0.65, "Lu": -0.85, "Si": -0.51}, "cells": [{"contact_face": "(0001)", "contact_strains_percent": [-1.1, -1.1], "area_angstrom2": 35.2, "formula": "Ga31Lu14N35Si15", "electron_barrier_eV": 0.3, "hole_barrier_eV": 2.85, "interface_energy_J_per_m2": 0.32, "rough_electron_barrier_at_the_opposite_face_eV": -0.12, "depth_of_the_deepest_atom_whose_bonding_differs_from_the_bulks_angstrom": 5.5, "k_mesh": [6, 6, 1], "largest_force_eV_per_angstrom": 0.056, "relaxation_settled": true, "thickest_mixed_layer_angstrom": 1.5, "contact_atoms": 29, "contact_atoms_over_3.6_angstrom_from_the_semiconductors": 18, "structure_from_the_learned_potential": {"lattice_angstrom": [[6.377, 0.0, 0.0], [-3.188, 5.523, 0.0], [2.006, -1.701, 38.02]], "species": ["Si", "Si", "Si", "Si", "Si", "Lu", "Lu", "Lu", "N", "N", "N", "N", "Ga", "Ga", "Ga", "Lu", "N", "N", "N", "N", "Ga", "Ga", "Ga", "Ga", "N", "N", "N", "N", "Ga", "Ga", "Ga", "Ga", "N", "N", "N", "N", "Ga", "Ga", "Ga", "Ga", "N", "N", "N", "N", "Ga", "Ga", "Ga", "Ga", "N", "N", "N", "N", "Ga", "Ga", "Ga", "Ga", "N", "N", "N", "N", "Ga", "Ga", "Ga", "Ga", "Ga", "N", "Ga", "Ga", "N", "N", "N", "Ga", "Lu", "N", "N", "N", "Lu", "Lu", "Lu", "Si", "Si", "Si", "Si", "Si", "Lu", "Lu", "Lu", "Si", "Si", "Si", "Si", "Si", "Lu", "Lu", "Lu"], "cartesian_positions_angstrom": [[1.278, 2.503, -14.829], [-1.888, 4.342, -14.758], [5.277, 2.036, -14.752], [2.874, 0.649, -14.699], [2.063, 4.777, -14.677], [3.313, 2.739, -12.864], [0.45, 0.688, -12.84], [0.086, 4.042, -12.633], [1.518, 2.811, -11.111], [-1.549, 2.839, -11.035], [-0.003, 5.384, -10.87], [0.01, 0.047, -10.753], [-0.032, 1.915, -10.136], [1.628, 4.618, -10.138], [-1.613, 4.601, -10.105], [3.16, 1.812, -10.051], [0.003, 1.874, -8.191], [1.603, 4.587, -8.185], [-1.592, 4.593, -8.16], [3.191, 1.833, -7.943], [0.003, 0.01, -7.507], [0.007, 5.488, -7.432], [1.583, 2.776, -7.422], [-1.58, 2.775, -7.419], [0.0, 0.006, -5.555], [4.796, 2.768, -5.499], [0.003, 5.505, -5.507], [1.583, 2.769, -5.502], [1.602, 4.606, -4.854], [3.19, 1.838, -4.872], [-1.598, 4.607, -4.856], [0.002, 1.838, -4.852], [1.594, 4.602, -2.917], [3.188, 1.841, -2.917], [-1.594, 4.602, -2.917], [0.0, 1.841, -2.917], [0.0, 0.0, -2.277], [4.783, 2.761, -2.277], [0.0, 5.522, -2.277], [1.594, 2.761, -2.277], [0.0, 0.0, -0.32], [4.783, 2.761, -0.32], [0.0, 5.522, -0.32], [1.594, 2.761, -0.32], [1.594, 4.602, 0.32], [3.188, 1.841, 0.32], [-1.594, 4.602, 0.32], [0.0, 1.841, 0.32], [1.594, 4.602, 2.277], [3.188, 1.841, 2.277], [-1.594, 4.602, 2.277], [0.0, 1.841, 2.277], [0.0, 0.0, 2.917], [4.783, 2.761, 2.917], [0.0, 5.522, 2.917], [1.594, 2.761, 2.917], [-0.062, -0.034, 4.912], [4.816, 2.787, 4.924], [0.012, 5.526, 4.867], [1.596, 2.766, 4.87], [1.54, 4.57, 5.622], [3.209, 1.855, 5.176], [-1.627, 4.656, 5.647], [0.013, 1.788, 5.639], [2.364, -0.438, 7.905], [1.091, 4.298, 7.637], [0.812, 2.244, 7.882], [-3.869, 5.068, 8.616], [2.444, 1.422, 8.684], [-2.214, 4.246, 9.144], [-0.625, 1.378, 9.171], [4.087, 2.322, 9.158], [1.178, 0.803, 10.617], [3.098, 0.884, 11.965], [0.277, 2.513, 12.056], [-2.932, 4.769, 12.119], [2.342, 2.83, 12.795], [5.317, 0.891, 12.817], [-0.834, 4.442, 12.836], [4.19, 2.974, 15.132], [1.548, 4.505, 15.133], [3.256, 0.803, 15.17], [0.132, 2.615, 15.164], [0.95, 0.423, 15.197], [-0.853, 4.474, 17.216], [2.184, 2.558, 17.208], [5.363, 0.889, 17.217], [4.122, 3.04, 19.239], [1.649, 4.482, 19.237], [3.287, 0.792, 19.229], [0.11, 2.635, 19.228], [0.928, 0.379, 19.241], [-0.842, 4.466, 21.256], [2.172, 2.55, 21.249], [5.366, 0.899, 21.25]]}, "structure_relaxed_in_r2scan": {"lattice_angstrom": [[6.377, 0.0, 0.0], [-3.188, 5.523, 0.0], [2.029, -1.698, 38.061]], "species": ["Si", "Si", "Si", "Si", "Si", "Lu", "Lu", "Lu", "N", "N", "N", "N", "Ga", "Ga", "Ga", "Lu", "N", "N", "N", "N", "Ga", "Ga", "Ga", "Ga", "N", "N", "N", "N", "Ga", "Ga", "Ga", "Ga", "N", "N", "N", "N", "Ga", "Ga", "Ga", "Ga", "N", "N", "N", "N", "Ga", "Ga", "Ga", "Ga", "N", "N", "N", "N", "Ga", "Ga", "Ga", "Ga", "N", "N", "N", "N", "Ga", "Ga", "Ga", "Ga", "Ga", "N", "Ga", "Ga", "N", "N", "N", "Ga", "Lu", "N", "N", "N", "Lu", "Lu", "Lu", "Si", "Si", "Si", "Si", "Si", "Lu", "Lu", "Lu", "Si", "Si", "Si", "Si", "Si", "Lu", "Lu", "Lu"], "cartesian_positions_angstrom": [[1.302, 2.522, -14.83], [-1.898, 4.386, -14.794], [5.306, 2.123, -14.767], [2.896, 0.652, -14.726], [2.042, 4.8, -14.73], [3.28, 2.781, -12.885], [0.454, 0.688, -12.869], [0.076, 4.058, -12.702], [1.498, 2.807, -11.111], [-1.585, 2.832, -10.987], [-0.013, 5.358, -10.854], [0.01, 0.046, -10.746], [-0.049, 1.919, -10.168], [1.618, 4.6, -10.171], [-1.619, 4.584, -10.12], [3.132, 1.787, -10.076], [-0.001, 1.872, -8.176], [1.602, 4.586, -8.166], [-1.595, 4.594, -8.136], [3.187, 1.831, -7.942], [-0.001, 0.01, -7.522], [0.006, 5.488, -7.448], [1.581, 2.773, -7.436], [-1.586, 2.772, -7.436], [-0.004, 0.007, -5.547], [4.79, 2.768, -5.494], [-0.0, 5.506, -5.5], [1.58, 2.768, -5.494], [1.598, 4.606, -4.864], [3.186, 1.838, -4.883], [-1.602, 4.607, -4.867], [-0.004, 1.839, -4.862], [1.594, 4.602, -2.917], [3.188, 1.841, -2.917], [-1.594, 4.602, -2.917], [0.0, 1.841, -2.917], [0.0, 0.0, -2.277], [4.783, 2.761, -2.277], [0.0, 5.522, -2.277], [1.594, 2.761, -2.277], [0.0, 0.0, -0.32], [4.783, 2.761, -0.32], [0.0, 5.522, -0.32], [1.594, 2.761, -0.32], [1.594, 4.602, 0.32], [3.188, 1.841, 0.32], [-1.594, 4.602, 0.32], [0.0, 1.841, 0.32], [1.594, 4.602, 2.277], [3.188, 1.841, 2.277], [-1.594, 4.602, 2.277], [0.0, 1.841, 2.277], [0.0, 0.0, 2.917], [4.783, 2.761, 2.917], [0.0, 5.522, 2.917], [1.594, 2.761, 2.917], [-0.069, -0.037, 4.897], [4.808, 2.783, 4.902], [0.008, 5.528, 4.851], [1.593, 2.767, 4.852], [1.524, 4.563, 5.627], [3.201, 1.853, 5.214], [-1.628, 4.654, 5.639], [0.01, 1.79, 5.63], [2.362, -0.458, 7.893], [1.08, 4.285, 7.64], [0.786, 2.244, 7.868], [-3.871, 5.049, 8.617], [2.448, 1.422, 8.594], [-2.213, 4.234, 9.118], [-0.622, 1.369, 9.122], [4.088, 2.312, 9.102], [1.175, 0.795, 10.575], [3.095, 0.877, 11.923], [0.294, 2.51, 12.011], [-2.931, 4.768, 12.086], [2.348, 2.818, 12.748], [5.339, 0.896, 12.759], [-0.829, 4.448, 12.761], [4.199, 2.979, 15.143], [1.561, 4.503, 15.147], [3.299, 0.826, 15.144], [0.145, 2.652, 15.135], [0.985, 0.462, 15.144], [-0.799, 4.524, 17.209], [2.172, 2.525, 17.21], [5.391, 0.951, 17.204], [4.1, 3.111, 19.207], [1.699, 4.487, 19.207], [3.355, 0.824, 19.216], [0.102, 2.695, 19.212], [0.989, 0.475, 19.214], [-0.815, 4.514, 21.267], [2.163, 2.521, 21.252], [5.394, 0.931, 21.267]]}}], "notes_on_the_results": {"notes": ["in cell 1 one or more of the contact's atoms have at least four N neighbours, as in their nitride, which the mixed layer's thickness can miss; the barrier is that of this reacted interface", "in cell 1 the two interfaces together hold much more N than the semiconductor's formula gives, as the search could add and remove atoms; a real contact with less N to draw on could have another barrier", "in its cell the two crystals have mixed, so the interface isn't abrupt: the barrier there is that of the mixed layer found, and not of the contact's own crystal and face, and the interface energy includes the heat of that reaction, as far as this thin cell and short search let it go", "the search could add or remove atoms at the chemical potentials given, as if from a reservoir, and the interface energy includes what that gained; had the two crystals been their only source, with pure elements left over, the same cells would give 1.88 J/m², or less if those elements reacted in turn", "the bulk lattices, and any relaxation that isn't's, with its printed forces, are from older builds, which hold a lanthanide's 4f shell in the core by other PAW files: pslibrary's, with an added f projector"]}, "run_times": ["structure search with the learned potential PET-MAD (95 atoms): 489 s on 16 vCPUs (AMD EPYC).", "r²SCAN relaxation in our DFT code (95 atoms): 112 s on 16 vCPUs (AMD EPYC).", "r²SCAN single point of a contact's cell in our DFT code (95 atoms): 79 s on 16 vCPUs (AMD EPYC).", "r²SCAN single point of the bulk semiconductor in our DFT code (4 atoms): 3 s on 16 vCPUs (AMD EPYC).", "r²SCAN single points of the bulk references in our DFT code, 3 runs (2 to 8 atoms): 4 to 14 s each on 8 vCPUs (AMD EPYC, Intel Xeon).", "r²SCAN single points of the bulk references in our DFT code, 3 runs (2 to 4 atoms): 4 to 7 s each on 16 vCPUs (AMD EPYC)."]}